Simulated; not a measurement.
{"formula": "La2NiRh4Sb3", "space_group": "P-4m2", "property": "magnetic moments under pressure", "method": {"name": "r²SCAN, from cells of slightly less and more volume with the shape and atoms relaxed, at 0 K", "program": "dft", "known_error": "In our tests of r²SCAN on three strongly magnetic metals, the net moment's fall with pressure was within 12% of the measured one in two of them, but three times too small in YFe₂, and in 29 crystals whose d ln m/d ln V was 1 or more, another meta-GGA found no magnetic order in half, and typically differed by a factor of two in the rest."}, "notes": ["The values leave out spin–orbit coupling.", "The remaining notes are on the crystal's structure and ground state.", "r²SCAN can give a metal moments that are too large, or that the real one lacks, and can choose the wrong order."], "caution": "Some of these results are doubtful; see the notes after them.", "values": {"log_moment_slope_with_log_volume": null, "hydrostatic_bulk_modulus_GPa": 126}, "structure": {"cell": {"a": 4.398, "c": 10.65}, "sites": [["La", "2g", 0, 0.5, 0.2376], ["Ni", "1a", 0, 0, 0], ["Rh", "1c", 0.5, 0.5, 0.5], ["Rh", "1d", 0, 0, 0.5], ["Rh", "2g", 0, 0.5, 0.8775], ["Sb", "1b", 0.5, 0.5, 0], ["Sb", "2g", 0, 0.5, 0.6364]], "relaxed_in": "r²SCAN", "starting_structure": "a calculated one from the Alexandria database"}, "ground_state": {"method": "r²SCAN", "program": "dft", "energy_above_hull_meV_per_atom": 12, "magnetic_order": "ferromagnetic", "kind_of_order_is_decided_in_this_method": false}, "notes_on_the_results": {"notes": ["With 2% less and more volume (steps of 0.02 in ln V), and the shape and atoms relaxed, in the same magnetic order, the pressure changes by +2.67 and −2.36 GPa, which is a bulk modulus of 126 GPa. Each 1% of volume changes a by 0.45% and c by 0.10%.", "The integral of the spin density's size, which is 0.15 μB per atom, changes by −8.22% when squeezed and by +15.73% when stretched. Those make no single slope, as where the spin state changes. The squeezed side alone gives a d ln m/d ln V of 4.11 and the stretched side 7.86, and neither counts as a result.", "The remaining notes are on the crystal's structure and ground state.", "The magnetic order is undecided, since the lowest states are too close to rank with confidence."]}, "run_times": {"this_property": ["r²SCAN relaxation in a fixed cell, 7 runs (10 atoms, 432 k-points, spin-polarised): from 25 s (1 step) to 66 s (4 steps) on 16 vCPUs (AMD EPYC), summing to 5.3 min."]}}